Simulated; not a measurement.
{"formula": "CuP4Se3Cl", "space_group": "P2_1/c", "property": "effective masses", "method": {"name": "r²SCAN+rVV10 without spin–orbit coupling or phonons, as the bare bands' conductivity masses, averaged over each edge's carriers at 300 K", "program": "The DFT code and BoltzTraP2 26.3.1"}, "notes": ["The layers lie in the bc plane.", "A carrier's mass is the harmonic mean over directions.", "The distance to the next band is the least at one k-point, among the states within 0.1 eV of the edge.", "Coordinates of k are in the reciprocal axes of the conventional cell.", "The remaining notes are on the crystal's structure and ground state.", "r²SCAN binds monovalent Cu in halides too weakly against divalent Cu and the metal, by 0.3 to 0.5 eV for each Cu atom in our tests against measurement. So it makes the real CuCl, CuBr and CuI unstable, and halides with less Cu too stable.", "r²SCAN+rVV10 puts Cu's and Ag's filled d levels too high, so such a compound's gap is typically 0.6 to 1.1 eV too narrow, and can close."], "caution": "Some of these results are doubtful; see the notes after them.", "structure": {"cell": {"a": 12.327, "b": 11.196, "c": 6.378, "beta": 100.96}, "sites": [["Cu", "4e", 0.0165, 0.1425, 0.24], ["P", "4e", 0.1438, 0.5698, 0.2076], ["P", "4e", 0.1591, 0.0435, 0.431], ["P", "4e", 0.221, 0.6469, 0.9477], ["P", "4e", 0.4091, 0.0355, 0.7761], ["Se", "4e", 0.2829, 0.5178, 0.4732], ["Se", "4e", 0.3068, 0.1604, 0.5394], ["Se", "4e", 0.404, 0.632, 0.0716], ["Cl", "4e", 0.0294, 0.1677, 0.8901]], "relaxed_in": "r²SCAN+rVV10", "starting_structure": "a calculated one from the Materials Project"}, "values": {"electron_mass_mₑ": 3.9, "electron_masses_by_direction_mₑ": {"at 19° from c": 2.5, "along b": 4.2, "at 19° from the normal to the bc plane": 7.2}, "electron_mass_within_layers_mₑ": 3.3, "electron_density_of_states_mass_mₑ": 4.7, "effective_density_of_conduction_states_at_300_K_per_cm3": 2.5e+20, "conduction_bottom_at": "near k = (0.63, 0.02, −0.37)", "distance_to_the_next_conduction_band_eV": 0.0, "hole_mass_mₑ": 2.5, "hole_masses_by_direction_mₑ": {"along b": 1.7, "at 2° from the normal to the bc plane": 2.8, "at 2° from c": 3.9}, "hole_mass_within_layers_mₑ": 2.4, "hole_density_of_states_mass_mₑ": 3.6, "effective_density_of_valence_states_at_300_K_per_cm3": 1.7e+20, "valence_top_at": "zone-boundary point k = (0.5, 0, 0)", "distance_to_the_next_valence_band_eV": 0.0}, "ground_state": {"method": "r²SCAN+rVV10", "program": "dft", "energy_above_hull_meV_per_atom": 17, "magnetic_order": "none"}, "notes_on_the_results": {"on_the_method": {"known_error": "We have no test on bands as narrow as its electrons', whose masses depend strongly on the functional, and whose real carriers often hop as small polarons, while in our tests the holes' masses of nine semiconductors were 13% off HSE06's."}}, "run_times": {"this_property": ["r²SCAN+rVV10 single point with band energies, 7 runs (36 atoms, 12 k-points): from 10 s (bands at 1 k-point) to 2.1 min (bands at 320 k-points) on 16 vCPUs (AMD EPYC), summing to 8.8 min.", "BoltzTraP2, band interpolation and Boltzmann transport (36 atoms, 10 bands, 445 irreducible k-points): 15 s on 4 vCPUs (AMD EPYC).", "Together these used 2.4 vCPU-hours."]}}